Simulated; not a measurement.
{"formula": "Mn4AuGaN2", "space_group": "P-6m2", "property": "electric field gradients and quadrupole couplings", "method": {"name": "r²SCAN", "program": "dft", "known_error": "These runs use the DFT code's usual PAW data, as the ground state did."}, "notes": ["The gradients are for atoms at rest. Vzz is the tensor's principal value of largest size. A coupling is the size of eQVzz/h, for the isotope's tabulated quadrupole moment Q (Stone, IAEA, INDC(NDS)-0833, 2021). A site's number counts its element's sites in the structure's order.", "Spin–orbit coupling is left out, which can move the gradients at and beside Au. In our tests it moved some heavy elements' by next to nothing, and Bi's in Bi₂Se₃ by over half.", "The gradients are those of the magnetic state, whose order, uneven filling of the orbitals or slight distortion can give a site a gradient or an asymmetry that the structure's symmetry forbids. Where it makes a site's atoms differ, the largest is given. An NQR line leaves out the hyperfine field of that order, which would split it.", "The remaining notes are on the crystal's structure and ground state.", "r²SCAN can give a metal moments that are too large, or that the real one lacks, and can choose the wrong order.", "r²SCAN's large moments on Mn made several metals' volumes over 5% too large in our tests."], "caution": "Some of these results are doubtful; see the notes after them.", "values": {"sites": {"Mn1": {"Vzz_1e21_V_per_m2": -1.37, "asymmetry": 0.47, "isotope": "55Mn", "quadrupole_coupling_size_MHz": 10.9, "highest_NQR_line_MHz": 3.15}, "Mn2": {"Vzz_1e21_V_per_m2": -2.11, "asymmetry": 0.29, "isotope": "55Mn", "quadrupole_coupling_size_MHz": 16.8, "highest_NQR_line_MHz": 4.96}, "Au": {"Vzz_1e21_V_per_m2": -7.86, "asymmetry": 0.78, "Vzz_axis": "along c", "isotope": "197Au", "quadrupole_coupling_size_MHz": 104, "highest_NQR_line_MHz": 57.1}, "Ga": {"Vzz_1e21_V_per_m2": -11.1, "asymmetry": 0.2, "isotope": "69Ga", "quadrupole_coupling_size_MHz": 45.7, "highest_NQR_line_MHz": 23.0}, "N": {"Vzz_1e21_V_per_m2": 0.5, "asymmetry": 0.47, "isotope": "14N", "quadrupole_coupling_size_MHz": 0.247, "highest_NQR_line_MHz": 0.215}}}, "structure": {"cell": {"a": 2.975, "c": 13.221}, "sites": [["Mn", "2g", 0, 0, 0.3406], ["Mn", "2h", "1/3", "2/3", 0.1669], ["Au", "1a", 0, 0, 0], ["Ga", "1d", "1/3", "2/3", 0.5], ["N", "2i", "2/3", "1/3", 0.2532]], "relaxed_in": "r²SCAN", "starting_structure": "a calculated one from the Open Quantum Materials Database"}, "ground_state": {"method": "r²SCAN", "program": "dft", "energy_above_hull_meV_per_atom": 73, "magnetic_order": "antiferromagnetic"}, "notes_on_the_results": {"notes": ["At Au, a coarser mesh of k-points changes the gradient by 7%.", "By Löwdin's projections in the DFT code, Au's d orbitals hold 9.70 electrons, and dxy + dx²−y² − (dxz + dyz)/2 − dz² is +0.04, with z along the axis of Vzz. These counts move charge from anions to cations, so they compare only between sites with like neighbours, and to about 0.03 electron. A positive imbalance makes Vzz more positive, but uneven p orbitals, which aren't counted, often outweigh it.", "The gradient at Au is less sure than the known error says. Those of linear gold(I) were 11 to 38% too small, and those of square-planar gold(III) up to 1.9 mm/s off, most of all where the measured one is near zero.", "At Mn1, Mn2, Ga and N, a coarser mesh of k-points may change the gradient by up to a quarter, or by 0.04 × 10²¹ V/m² where it is small.", "The remaining notes are on the crystal's structure and ground state.", "In its magnetic order, a distortion strains the crystal by up to 1.4% and shifts atoms by up to 0.08 Å, which is averaged out in the structure that is given."]}, "run_times": {"this_property": ["r²SCAN single point with electric field gradients (16 atoms, 952 k-points, spin-polarised): 77 s on 16 vCPUs (Intel Xeon).", "r²SCAN single point with electric field gradients on a coarser k-mesh as a check (16 atoms, 432 k-points, spin-polarised): 3.8 min on 4 vCPUs (Intel Xeon).", "r²SCAN single point (16 atoms, 648 k-points, spin-polarised): 95 s on 16 vCPUs (AMD EPYC).", "Together these used 61 vCPU-minutes."]}}